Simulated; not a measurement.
{"formula": "La4RuIr", "space_group": "Cmmm", "property": "electric field gradients and quadrupole couplings", "method": {"name": "r²SCAN", "program": "dft", "known_error": "These runs use's own PAW data, which differ from the ground state's."}, "notes": ["The gradients are for atoms at rest. Vzz is the tensor's principal value of largest size. A coupling is the size of eQVzz/h, for the isotope's tabulated quadrupole moment Q (Stone, IAEA, INDC(NDS)-0833, 2021). A site's number counts its element's sites in the structure's order.", "Spin–orbit coupling is left out, which can move the gradients at and beside Ir. In our tests it moved some heavy elements' by next to nothing, and Bi's in Bi₂Se₃ by over half."], "caution": "Some of these results are doubtful; see the notes after them.", "values": {"sites": {"La1": {"Vzz_1e21_V_per_m2": 4.22, "asymmetry": 0.77, "isotope": "139La", "quadrupole_coupling_size_MHz": 21.0, "highest_NQR_line_MHz": 4.22}, "La2": {"Vzz_1e21_V_per_m2": 4.23, "asymmetry": 0.12, "isotope": "139La", "quadrupole_coupling_size_MHz": 21.1, "highest_NQR_line_MHz": 4.51}, "Ru": {"Vzz_1e21_V_per_m2": -3.21, "asymmetry": 0.76, "isotope": "101Ru", "quadrupole_coupling_size_MHz": 35.7, "highest_NQR_line_MHz": 9.84}, "Ir": {"Vzz_1e21_V_per_m2": 8.65, "asymmetry": 0.04, "Vzz_axis": "along c", "isotope": "191Ir", "quadrupole_coupling_size_MHz": 171, "highest_NQR_line_MHz": 85.4}}}, "structure": {"cell": {"a": 9.534, "b": 9.586, "c": 4.319}, "sites": [["La", "4g", 0.3005, 0, 0], ["La", "4j", 0, 0.1948, 0.5], ["Ru", "2a", 0, 0, 0], ["Ir", "2c", 0.5, 0, 0.5]], "relaxed_in": "r²SCAN", "starting_structure": "a calculated one from the Alexandria database"}, "ground_state": {"method": "r²SCAN", "program": "dft", "energy_above_hull_meV_per_atom": 18, "magnetic_order": "none"}, "notes_on_the_results": {"notes": ["By Löwdin's projections in the DFT code, Ir's d orbitals hold 8.12 electrons, and dxy + dx²−y² − (dxz + dyz)/2 − dz² is −0.02, with z along the axis of Vzz. These counts move charge from anions to cations, so they compare only between sites with like neighbours, and to about 0.03 electron. A positive imbalance makes Vzz more positive, but uneven p orbitals, which aren't counted, often outweigh it.", "The gradient at Ir is less sure than the known error says.", "At La1, La2 and Ru, a coarser mesh of k-points may change the gradient by up to a quarter, or by 0.04 × 10²¹ V/m² where it is small."]}, "run_times": {"this_property": ["r²SCAN single point with electric field gradients (6 atoms, 1,872 k-points): 2.0 min on 4 vCPUs (Intel Xeon).", "r²SCAN single point with electric field gradients on a coarser k-mesh as a check (6 atoms, 1,000 k-points): 71 s on 4 vCPUs (Intel Xeon).", "r²SCAN single point (6 atoms, 448 k-points): 27 s on 4 vCPUs (AMD EPYC).", "Together these used 15 vCPU-minutes."]}}